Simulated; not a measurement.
{"material": "amorphous SiO₂/largely crystalline HfO₂ with an oxide layer of 50% Sm and 50% V", "family": "dipole layers between amorphous silica and largely crystalline hafnia", "design": {"dopant": "Sm", "codopant": "V", "share": 50}, "added_cations_1e14_per_cm2": {"Sm": 3.63, "V": 3.63}, "method": "Learned potentials made this structure. NEP89 quenched the two films, and PET-MAD relaxed them, and then, with every mass set to 25 u, melted the middle of the stack at 5000 K, held it at 3200 K for 4.5 ps, cooled it to 1400 K in 9 ps and then to 100 K, and relaxed it. r²SCAN in our DFT code at 500 eV (PAW, Γ point, dipole correction) then relaxed it for up to 12 steps, towards 0.12 eV/Å. Atoms tagged 0 stayed where the potentials put them, and those tagged 2 moved as one body. The undoped stacks' and crystalline oxides' values were calculated beforehand in our DFT code, with the same PAW files. A threshold shift is the vacuum step of a blank, which is the same stack with a layer of HfO₂, less this stack's. The learned potential is poor for open 4f shells, so it melted Y in place of Sm, and only the DFT relaxation tells the two apart. There Sm is trivalent, with its 4f electrons held in the core, so their levels are left out of the gap.", "check_against_measurements": "This method missed its check: for six elements, differences between mean shifts were 0.32 V off, where 0.25 was allowed and predicting no change gives 0.44. That supports a large change's direction, and not its size. The other quantities are unchecked. No measured shift was compared for Sm. No measured shift was compared for V.", "limits": "There is no silicon channel, gate metal or fixed charge, and the layer was put at the interface by hand. The potentials have no explicit long-range electrostatics. PET-MAD's energies favour large dipoles more than r²SCAN's do, so it probably exaggerates differences between layers. The slab's free faces can set its gap. The melt's height is fixed by an assumed volume for each oxide, which the added thickness mostly repeats.", "note": "This is one small glass. Its step scatters from glass to glass by 0.6 to 1.2 V, depending on the layer, so only the mean of many is a prediction. A state's shares are as our DFT code divides it among the atoms, and another division would give other shares.", "caution": "Some of these results are doubtful; see the notes after them.", "zero_of_the_shifts": "The blank only adds HfO₂ to HfO₂, which should shift nothing, yet its vacuum step lies 0.26 ± 0.05 V from that of the stack with no layer, for an unknown cause. So the zero of these shifts is unsure by about that much, and those from the blank were mostly more negative than the measured ones. This layer's mean shift is negative from the blank and positive from the stack with no layer, so the calculation doesn't show which way it moves a threshold.", "threshold_shift_of_all_cells_V": {"mean": -0.241, "standard_error": 0.066, "cells": 127, "mean_from_the_stack_with_no_layer": 0.026}, "r2SCAN": {"vacuum_step_hafnia_less_silica_eV": -1.608, "slab_gap_eV": 2.29, "highest_filled_state_shares": {"Si": 0.0, "O": 0.95, "Hf": 0.04, "V": 0.01, "Sm": 0.01}, "lowest_empty_state_shares": {"Si": 0.01, "O": 0.26, "Hf": 0.02, "V": 0.71, "Sm": 0.01}, "threshold_shift_V": -0.534, "largest_force_left_eV_per_angstrom": 0.081, "dopants": {"Sm": {"effective_coordination_number": 5.05, "oxygen_bond_angstrom": 2.307, "share_of_its_oxygens_on_Si": 0.35, "share_of_its_oxygens_on_Hf": 0.47}, "V": {"effective_coordination_number": 3.85, "oxygen_bond_angstrom": 1.716, "share_of_its_oxygens_on_Si": 0.27, "share_of_its_oxygens_on_Hf": 0.47}}, "Si_O_Si_bridges": 43, "oxygens_on_one_Si": 10, "O_O_bonds": 0}, "structure_from_the_learned_potentials": {"cell_angstrom": [10.5, 10.5, 30.0], "elements": "Si Si O O O Si O Si Si O O Si O O Si O O O O O O Si O O Si Si Si Si O O O Si O O O O Si O Si O O O O O Si O O O Si O O Si O Si O O Si O O O Si O Si O O O O O Si O Si O Hf O Hf O O O O O O O O O Hf Hf Hf Hf O O O O O O O Hf Hf Hf O O O O O Hf Hf O O O O Hf O Hf O O O Hf O Hf Hf O Hf O O Hf O O O O Hf Hf Hf O Hf O O O O O Hf O Hf O O O V O O O O O V O Sm O O Sm V O O O O O O Sm O O V Sm", "tags": "110100111011100001001011010000100110001000000011011111000101111100111011111111111121212121222112112221222221222212122122121212212121112121111222111111111111111111111111", "positions_angstrom": [[9.357, 6.685, 11.865], [5.733, 7.55, 9.644], [6.332, 1.3, 5.336], [1.971, 5.621, 13.071], [5.314, 8.679, 8.543], [4.929, 1.329, 6.19], [5.155, 8.691, 15.176], [7.698, 4.182, 10.671], [1.673, 1.117, 12.82], [9.841, 3.925, 7.063], [7.929, 2.733, 11.383], [1.826, 9.097, 14.121], [0.854, 3.932, 11.486], [1.359, 10.039, 5.582], [8.41, 9.022, 7.53], [3.289, 8.158, 5.763], [5.456, 6.79, 6.559], [6.136, 4.53, 11.142], [3.045, 9.826, 7.776], [9.927, 9.384, 7.101], [4.524, 6.639, 10.152], [8.284, 3.799, 7.525], [2.919, 2.451, 10.256], [1.14, 10.096, 13.068], [10.483, 0.13, 6.228], [10.212, 6.836, 14.793], [7.74, 1.018, 6.11], [6.879, 6.454, 7.254], [4.402, 2.863, 6.27], [0.426, 1.409, 7.098], [0.844, 1.466, 11.45], [3.821, 6.833, 6.542], [3.861, 0.31, 5.499], [6.646, 1.287, 13.272], [6.364, 3.798, 13.915], [8.003, 7.577, 6.925], [0.567, 2.962, 7.489], [3.082, 6.84, 8.02], [1.301, 2.712, 10.517], [7.867, 2.301, 7.097], [8.279, 9.181, 9.122], [9.19, 0.723, 5.357], [6.716, 6.516, 8.873], [3.444, 5.372, 5.915], [4.472, 10.071, 8.549], [1.948, 3.514, 6.915], [2.198, 10.024, 15.378], [4.064, 10.495, 10.044], [2.856, 9.693, 6.145], [9.393, 6.429, 13.463], [8.485, 5.471, 11.24], [3.484, 5.817, 9.213], [6.431, 8.326, 10.853], [6.259, 2.23, 14.553], [8.104, 3.951, 9.116], [0.556, 2.949, 9.107], [3.469, 4.04, 6.865], [9.8, 10.414, 17.306], [7.447, 10.14, 6.892], [0.848, 7.906, 14.496], [6.931, 1.482, 11.706], [0.43, 5.48, 15.468], [1.436, 5.445, 11.584], [0.334, 6.585, 11.249], [3.98, 4.497, 8.37], [5.157, 0.792, 7.723], [2.361, 5.449, 10.256], [3.268, 1.011, 12.382], [3.93, 1.35, 10.939], [7.414, 4.981, 6.829], [7.851, 9.116, 10.684], [8.859, 8.197, 11.547], [6.05, 8.985, 18.978], [9.419, 7.908, 20.975], [7.509, 1.246, 20.618], [2.271, 5.427, 20.502], [0.712, 7.842, 18.847], [4.111, 5.479, 18.961], [6.181, 6.105, 15.706], [0.258, 10.243, 19.746], [6.644, 4.842, 19.911], [9.363, 2.139, 20.899], [2.408, 9.577, 24.656], [5.964, 7.608, 20.833], [2.406, 2.893, 23.13], [2.511, 4.023, 18.954], [5.906, 8.142, 23.136], [7.568, 6.915, 16.87], [4.157, 6.738, 22.65], [2.64, 0.013, 17.814], [9.408, 9.573, 24.66], [7.656, 9.26, 22.843], [2.406, 1.517, 24.602], [4.33, 2.796, 19.08], [1.325, 2.32, 18.707], [4.159, 0.228, 24.227], [9.43, 8.945, 18.764], [7.908, 6.323, 20.609], [2.407, 6.767, 24.605], [0.657, 9.26, 22.84], [0.66, 6.74, 22.649], [8.348, 7.106, 18.841], [0.656, 4.01, 22.837], [5.907, 2.894, 23.13], [7.658, 0.226, 24.228], [2.404, 4.325, 24.656], [7.655, 6.74, 22.649], [2.301, 7.92, 21.015], [4.156, 1.489, 22.646], [7.657, 5.477, 24.229], [0.659, 1.488, 22.644], [9.407, 2.893, 23.13], [9.526, 5.253, 20.76], [5.908, 4.322, 24.659], [8.66, 5.061, 17.12], [4.156, 5.477, 24.231], [7.658, 1.489, 22.645], [2.138, 9.312, 19.324], [0.658, 5.476, 24.228], [9.407, 6.764, 24.603], [0.778, 1.525, 20.479], [4.157, 4.011, 22.842], [0.676, 5.041, 18.434], [9.407, 8.143, 23.134], [2.444, 2.782, 20.99], [4.16, 9.263, 22.839], [9.407, 1.513, 24.598], [3.997, 4.052, 12.918], [2.408, 8.143, 23.133], [4.175, 1.41, 20.593], [0.658, 0.228, 24.226], [3.018, 4.283, 16.892], [3.991, 6.825, 20.462], [5.645, 0.058, 20.458], [5.906, 9.571, 24.664], [7.634, 8.929, 17.412], [9.408, 4.323, 24.657], [10.459, 3.073, 16.547], [4.685, 5.664, 16.986], [5.945, 2.582, 21.047], [0.553, 6.485, 20.461], [5.908, 1.511, 24.597], [7.658, 4.011, 22.84], [5.904, 6.762, 24.605], [10.266, 4.664, 16.981], [7.648, 0.127, 11.184], [7.274, 2.268, 18.838], [5.315, 6.46, 13.152], [5.924, 4.073, 17.449], [5.628, 10.491, 17.732], [6.039, 3.524, 19.013], [5.482, 1.826, 11.033], [0.996, 1.049, 16.743], [3.186, 8.365, 13.509], [2.555, 0.236, 20.676], [2.291, 4.195, 14.627], [5.464, 4.728, 12.765], [3.534, 6.443, 15.409], [3.994, 8.445, 19.218], [5.758, 7.191, 17.936], [9.212, 7.446, 15.865], [1.552, 2.118, 14.11], [7.409, 1.99, 15.626], [4.214, 0.043, 16.132], [7.938, 10.068, 19.603], [4.796, 1.87, 15.132], [4.419, 7.454, 14.333], [7.709, 0.689, 17.194]]}, "structure_after_r2SCAN": {"cell_angstrom": [10.5, 10.5, 30.0], "elements": "Si Si O O O Si O Si Si O O Si O O Si O O O O O O Si O O Si Si Si Si O O O Si O O O O Si O Si O O O O O Si O O O Si O O Si O Si O O Si O O O Si O Si O O O O O Si O Si O Hf O Hf O O O O O O O O O Hf Hf Hf Hf O O O O O O O Hf Hf Hf O O O O O Hf Hf O O O O Hf O Hf O O O Hf O Hf Hf O Hf O O Hf O O O O Hf Hf Hf O Hf O O O O O Hf O Hf O O O V O O O O O V O Sm O O Sm V O O O O O O Sm O O V Sm", "tags": "110100111011100001001011010000100110001000000011011111000101111100111011111111111121212121222112112221222221222212122122121212212121112121111222111111111111111111111111", "positions_angstrom": [[9.392, 6.638, 11.853], [5.732, 7.549, 9.642], [6.332, 1.3, 5.336], [2.069, 5.622, 13.026], [5.314, 8.679, 8.543], [4.929, 1.329, 6.19], [5.392, 8.608, 15.074], [7.727, 4.147, 10.664], [1.736, 1.034, 12.786], [9.841, 3.925, 7.063], [7.968, 2.703, 11.374], [1.966, 8.994, 14.042], [0.924, 3.88, 11.52], [1.359, 10.039, 5.582], [8.41, 9.022, 7.53], [3.289, 8.158, 5.763], [5.456, 6.79, 6.559], [6.153, 4.498, 11.053], [3.045, 9.826, 7.776], [9.927, 9.384, 7.101], [4.521, 6.636, 10.154], [8.284, 3.799, 7.525], [2.953, 2.434, 10.235], [1.274, 9.986, 12.987], [10.483, 0.13, 6.228], [10.31, 6.793, 14.759], [7.74, 1.018, 6.11], [6.879, 6.454, 7.254], [4.402, 2.863, 6.27], [0.426, 1.409, 7.098], [0.901, 1.415, 11.43], [3.821, 6.833, 6.542], [3.861, 0.31, 5.499], [6.678, 1.256, 13.253], [6.517, 3.804, 13.8], [8.003, 7.577, 6.925], [0.567, 2.962, 7.489], [3.082, 6.84, 8.02], [1.333, 2.681, 10.504], [7.867, 2.301, 7.097], [8.279, 9.181, 9.122], [9.19, 0.723, 5.357], [6.716, 6.516, 8.873], [3.444, 5.372, 5.915], [4.472, 10.071, 8.549], [1.948, 3.514, 6.915], [2.353, 9.888, 15.314], [4.076, 10.48, 10.047], [2.856, 9.693, 6.145], [9.476, 6.365, 13.446], [8.498, 5.427, 11.262], [3.492, 5.816, 9.205], [6.445, 8.31, 10.854], [6.386, 2.274, 14.501], [8.104, 3.951, 9.116], [0.556, 2.949, 9.107], [3.469, 4.04, 6.865], [9.987, 10.289, 17.27], [7.447, 10.14, 6.892], [0.959, 7.832, 14.418], [6.975, 1.447, 11.688], [0.537, 5.465, 15.475], [1.482, 5.408, 11.569], [0.357, 6.52, 11.219], [3.98, 4.497, 8.37], [5.157, 0.792, 7.723], [2.366, 5.4, 10.22], [3.338, 1.016, 12.376], [3.975, 1.346, 10.921], [7.414, 4.981, 6.829], [7.873, 9.078, 10.685], [8.883, 8.144, 11.532], [6.235, 8.921, 18.978], [9.602, 7.816, 20.973], [7.678, 1.185, 20.611], [2.444, 5.344, 20.473], [0.88, 7.757, 18.839], [4.332, 5.368, 18.978], [6.333, 5.995, 15.701], [0.439, 10.168, 19.72], [6.801, 4.782, 19.942], [9.543, 2.045, 20.895], [2.586, 9.466, 24.651], [6.143, 7.527, 20.838], [2.584, 2.782, 23.126], [2.682, 3.948, 18.942], [6.083, 8.03, 23.131], [7.71, 6.857, 16.861], [4.334, 6.627, 22.645], [2.822, -0.106, 17.787], [9.585, 9.462, 24.656], [7.833, 9.149, 22.839], [2.583, 1.406, 24.598], [4.493, 2.697, 19.054], [1.495, 2.25, 18.698], [4.336, 0.116, 24.223], [9.6, 8.867, 18.754], [8.085, 6.243, 20.605], [2.584, 6.656, 24.601], [0.834, 9.149, 22.836], [0.837, 6.628, 22.644], [8.49, 7.047, 18.841], [0.834, 3.899, 22.833], [6.084, 2.782, 23.126], [7.835, 0.115, 24.224], [2.582, 4.214, 24.652], [7.832, 6.629, 22.645], [2.471, 7.82, 21.01], [4.333, 1.378, 22.642], [7.834, 5.366, 24.224], [0.836, 1.377, 22.64], [9.584, 2.781, 23.125], [9.7, 5.178, 20.75], [6.085, 4.21, 24.655], [8.802, 5.027, 17.145], [4.334, 5.366, 24.227], [7.835, 1.377, 22.641], [2.316, 9.218, 19.31], [0.835, 5.365, 24.224], [9.584, 6.652, 24.599], [0.958, 1.434, 20.467], [4.334, 3.9, 22.838], [0.831, 4.971, 18.419], [9.584, 8.031, 23.13], [2.624, 2.686, 20.985], [4.337, 9.152, 22.834], [9.584, 1.401, 24.594], [4.096, 3.998, 12.878], [2.585, 8.032, 23.129], [4.342, 1.325, 20.588], [0.835, 0.116, 24.222], [3.164, 4.244, 16.902], [4.18, 6.739, 20.456], [5.82, -0.012, 20.445], [6.084, 9.46, 24.66], [7.795, 8.863, 17.417], [9.585, 4.212, 24.653], [10.564, 3.04, 16.532], [4.846, 5.609, 16.975], [6.099, 2.508, 21.042], [0.732, 6.405, 20.46], [6.085, 1.4, 24.593], [7.835, 3.9, 22.836], [6.081, 6.651, 24.601], [10.405, 4.628, 16.981], [7.697, 0.089, 11.198], [7.438, 2.239, 18.853], [5.463, 6.416, 13.095], [6.085, 4.005, 17.46], [5.808, 10.42, 17.727], [6.178, 3.478, 19.03], [5.532, 1.799, 11.004], [1.175, 0.983, 16.645], [3.34, 8.288, 13.445], [2.729, 0.143, 20.657], [2.408, 4.104, 14.588], [5.55, 4.695, 12.69], [3.697, 6.425, 15.4], [4.176, 8.36, 19.238], [5.908, 7.136, 17.912], [9.306, 7.428, 15.813], [1.588, 1.967, 14.121], [7.571, 2.033, 15.527], [4.415, 0.0, 16.04], [8.126, 10.008, 19.613], [4.922, 1.984, 15.12], [4.579, 7.389, 14.285], [7.908, 0.69, 17.152]]}, "notes_on_the_results": {"known_limit": "Where our DFT code holds a lanthanide's 4f shell in the core, it uses pslibrary's PAW files with an added f projector. That projector was set by agreement with VASP, so a repeat in VASP isn't wholly independent. "}, "run_times": ["melt and quench of 2 cells with the learned potential PET-MAD, 64 runs (168 atoms): 2,203 to 5,305 s each on 4 vCPUs (AMD EPYC, Intel Xeon).", "r²SCAN relaxation in our DFT code, 128 runs (168 atoms): 153 to 782 s each on 16 vCPUs (AMD EPYC, Intel Xeon).", "HSE06 single point in our DFT code, 4 runs (168 atoms): 536 to 917 s each on 16 vCPUs (AMD EPYC)."]}